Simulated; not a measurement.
{"formula": "NaPd3Sn2", "space_group": "P6mm", "property": "plasma frequency and Fermi velocity", "method": {"name": "r²SCAN", "program": "The DFT code and BoltzTraP2 26.3.1", "known_error": "In our tests on 28 metals, its plasma frequencies missed the measured ones by 13% in the median and were mostly too high, most of all in the magnets Fe and FeSn, at 1.7 and 2.6 times the measured."}, "notes": ["BoltzTraP2 interpolated the bands from 152 irreducible k-points. The sums over the Fermi surface are at 300 K, without spin–orbit coupling. The plasma frequency is Drude's, unscreened. All electrons are taken to have one mean free path λ, which isn't calculated. Correlations that make electrons heavier are left out."], "caution": "The crystal's structure or ground state is in some doubt; see the notes after the results.", "structure": {"cell": {"a": 5.753, "c": 4.272}, "sites": [["Na", "1a", 0, 0, 0], ["Pd", "3c", 0.5, 0, 0.2193], ["Sn", "2b", "1/3", "2/3", 0.7181]], "relaxed_in": "r²SCAN", "starting_structure": "a calculated one from the Materials Project"}, "values": {"plasma_frequency_eV": 4.29, "rms_fermi_velocity_1e5_m_per_s": 5.0, "resistivity_times_mean_free_path_1e-16_ohm_m2": 17.3, "lowest_plasma_frequency_eV": 3.07, "highest_plasma_frequency_eV": 6.03, "resistivity_times_mean_free_path_along_best_axis_1e-16_ohm_m2": 11.1, "resistivity_times_mean_free_path_along_worst_axis_1e-16_ohm_m2": 24.0}, "ground_state": {"method": "r²SCAN", "program": "dft", "energy_above_hull_meV_per_atom": 0, "magnetic_order": "none"}, "notes_on_the_results": {"notes": ["The plasma frequency is 3.07 eV in the ab plane and 6.03 along c, with a root mean square of 4.29. On their own k-mesh, these sums have 0.57 states per eV and atom at the Fermi level.", "The resistivity times λ is 24.0 × 10⁻¹⁶ Ω m² in the ab plane and 11.1 along c, with a harmonic mean of 17.3.", "The remaining notes are on the crystal's structure and ground state.", "Learned potentials relaxed some other structures of this formula and put them higher, and DFT didn't calculate them, so one may still be lower."]}, "run_times": {"this_property": ["r²SCAN single point with band energies, 2 runs (6 atoms, 441 k-points): 18 s (bands at 60 k-points) and 21 s (bands at 152 k-points) on 4 vCPUs (Intel Xeon).", "r²SCAN single point with band energies (6 atoms, 441 k-points, bands at 320 k-points): 21 s on 16 vCPUs (Intel Xeon).", "BoltzTraP2, band interpolation and Boltzmann transport, 2 runs (6 atoms, 4 bands): 8 s (152 irreducible k-points) and 9 s (60 irreducible k-points) on 4 vCPUs (AMD EPYC).", "Together these used 9.3 vCPU-minutes."]}}